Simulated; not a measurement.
{"formula": "Gd", "space_group": "P6_3/mmc", "property": "the elastic constants, and the bulk, shear and Young's moduli", "method": {"name": "small strains, starting from the crystal as relaxed in optB88-vdW", "program": "VASP 6.6.1", "run_in": "optB88-vdW", "as_run": ["VASP strained the relaxed crystal, in optB88-vdW."], "in_general": "The cell is strained slightly along each independent direction, its atoms are relaxed, and the elastic constants are read from the stresses, in the ground state's own method and magnetic order. The moduli are Hill's means for a dense polycrystal at 0 K. They say how a perfect crystal gives at first, and nothing of when it yields or breaks. Our DFT code, VASP or ABINIT gives the forces and stresses, and our own scripts fit the constants to them. Outside our DFT code they also relax the atoms, and they correct VASP's stress for its cutoff."}, "notes": ["VASP strained the relaxed crystal, in optB88-vdW."], "structure": {"cell": {"a": 3.587, "c": 5.723}, "sites": [["Gd", "2c", "1/3", "2/3", 0.25]], "relaxed_in": "optB88-vdW", "starting_structure": "a measured one from the Crystallography Open Database"}, "values": {"bulk_modulus_in_GPa": 37, "shear_modulus_in_GPa": 23, "Young's_modulus_in_GPa": 56}, "notes_on_the_results": {"notes": ["Elastic constants in GPa (atoms relaxed under strains of about 2%, x along a and y in the plane of a and b): C₁₁ = 70.8, C₁₂ = 25.2, C₁₃ = 16.8, C₃₃ = 73.0, C₄₄ = 19.6.", "A polycrystal, by Hill's mean: bulk modulus 36.9 GPa, shear modulus 22.5 GPa, Young's modulus 56.2 GPa, Poisson's ratio 0.25."]}, "run_times": {"this_calculation": ["The learned potential PET-OMat, finite-difference Hessian to precondition DFT's relaxation, 5 runs (2 atoms): 1 to 8 s each on 4 vCPUs (AMD EPYC), summing to 18 s.", "VASP, optB88-vdW relaxation in a fixed cell for the elastic constants, 5 runs (2 atoms, 7,406 k-points, spin-polarised): from 3.5 min (1 step) to 38 min (2 steps) on 16 vCPUs, summing to 84 min.", "Together these used 23 vCPU-hours."]}}